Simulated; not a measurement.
{"formula": "Cs2CuBr4", "space_group": "Pnma", "property": "dielectric response", "method": {"name": "r²SCAN+rVV10 finite displacements for the vibrations and the Born charges, by forces and Berry phases, and HSE06 perturbation theory for the electronic permittivity, at 0 K, in its magnetic order and averaged over that order's domains", "program": "dft", "known_error": "In our tests of this method on magnetic insulators in which HSE06 gave a value, most of them with a U, the electronic permittivity was typically 5% from the measured one (12 crystals, whose mean errors reached 10%), and the static one typically 7% (15, many measured at room temperature, whose mean errors reached 21%)."}, "notes": ["Perturbation theory here doesn't take r²SCAN with spin, so the electronic permittivity is HSE06's, on the same structure.", "The indices and the reflectance, at normal incidence, hold well below the gap and above the vibrations, and the polarisability is by Clausius and Mossotti's relation. A single permittivity is a mean over directions, and the single index and the reflectance follow from the mean electronic permittivity. The principal indices are listed lowest first, and the birefringence is their spread.", "Tensors have x along a and y in the plane of a and b, and a Born tensor is that of the atom at its site's listed position, with a row for each direction of the field. An element's sites are numbered in the structure's order.", "The listed frequencies are harmonic, at Γ and transverse, with each degenerate set given once. Stability away from Γ wasn't calculated.", "The remaining notes are on the crystal's structure and ground state.", "Without a U, the gap in r²SCAN+rVV10 of a compound with moments on an open d shell can be several times too narrow.", "r²SCAN+rVV10 can choose the wrong magnetic order, or give one to a crystal that really has none."], "caution": "Some of these results are doubtful; see the notes after them.", "structure": {"cell": {"a": 10.092, "b": 7.846, "c": 12.761}, "sites": [["Cs", "4c", 0.0069, 0.25, 0.1658], ["Cs", "4c", 0.1267, 0.25, 0.6077], ["Cu", "4c", 0.2299, 0.25, 0.9197], ["Br", "4c", -0.0023, 0.25, 0.8799], ["Br", "4c", 0.3474, 0.25, 0.0816], ["Br", "8d", 0.203, 0.0183, 0.3554]], "relaxed_in": "r²SCAN+rVV10", "starting_structure": "a measured one from the Crystallography Open Database"}, "values": {"static_permittivity": 6.72, "electronic_permittivity": 3.21, "ionic_permittivity": 3.51, "refractive_index": 1.79, "principal_refractive_indices": [1.752, 1.771, 1.853], "birefringence": 0.102, "reflectance_below_the_gap": 0.081, "electronic_polarisability_Å3_per_formula_unit": 25.6, "static_permittivity_tensor": [[5.72, 0, 0], [0, 8.46, 0], [0, 0, 5.99]], "electronic_permittivity_tensor": [[3.14, 0, 0], [0, 3.43, 0], [0, 0, 3.07]], "born_charges_e": [{"site": "Cs1", "mean": 1.37, "tensor": [[1.33, 0, -0.11], [0, 1.4, 0], [-0.08, 0, 1.38]]}, {"site": "Cs2", "mean": 1.3, "tensor": [[1.4, 0, 0.12], [0, 1.19, 0], [-0.03, 0, 1.32]]}, {"site": "Cu", "mean": 1.46, "tensor": [[1.45, 0, 0.19], [0, 1.75, 0], [0.24, 0, 1.19]]}, {"site": "Br1", "mean": -0.99, "tensor": [[-1.67, 0, 0.02], [0, -0.43, 0], [-0.25, 0, -0.87]]}, {"site": "Br2", "mean": -0.95, "tensor": [[-1.02, 0, -0.39], [0, -0.41, 0], [-0.31, 0, -1.42]]}, {"site": "Br3", "mean": -1.1, "tensor": [[-0.75, 0.12, -0.24], [0.45, -1.74, 0.69], [-0.15, 0.2, -0.8]]}], "infrared_active_frequencies_cm-1": [26, 28, 29, 37, 43, 48, 49, 54, 54, 56, 58, 63, 70, 71, 71, 73, 77, 80, 82, 87, 88, 90, 97, 99, 167, 168, 189, 190, 225, 227, 236], "permittivity_that_each_adds": [0.22, 0.02, 0.0, 0.68, 0.52, 0.27, 0.04, 0.05, 0.27, 0.05, 0.03, 0.22, 0.09, 0.04, 0.02, 0.05, 0.1, 0.2, 0.0, 0.04, 0.06, 0.11, 0.1, 0.01, 0.03, 0.02, 0.02, 0.01, 0.04, 0.06, 0.15], "other_optical_frequencies_cm-1": [19, 21, 22, 23, 23, 25, 29, 30, 33, 36, 37, 37, 37, 39, 39, 41, 44, 47, 50, 52, 54, 54, 55, 56, 61, 65, 66, 73, 75, 82, 83, 84, 85, 85, 86, 86, 87, 88, 92, 96, 97, 164, 167, 188, 189, 223, 223, 234, 235, 236], "highest_polar_longitudinal_frequency_cm-1": 251}, "ground_state": {"method": "r²SCAN+rVV10", "program": "dft", "energy_above_hull_meV_per_atom": 11, "magnetic_order": "antiferromagnetic"}, "notes_on_the_results": {"notes": ["Of the 3.51 that the ions add to the mean permittivity, 0.68 comes from the vibration at 37 cm⁻¹ (kinetic energy 76% Cs and 21% Br) and 0.52 from that at 43 cm⁻¹ (53% Cs and 46% Br). The lowest vibration that adds 0.1 or more is at 26 cm⁻¹ (45% Cs, 44% Br and 11% Cu), and adds 0.22. The polar vibrations' mean frequency, weighted by what each adds and taken over inverse squares, is 47 cm⁻¹.", "The lowest optical vibration's kinetic energy is 49% Br and 49% Cs, and the highest one's 69% Cu and 31% Br.", "The lowest frequency is too near zero to tell whether the crystal would distort, since for such a vibration a real one under 20 cm⁻¹ can't be told from an imaginary one.", "Where the gap without exact exchange is narrow or closed, as it is here, HSE06's electronic permittivity can be far off.", "The structure's symmetry forbids piezoelectricity.", "For comparison, the crystal was relaxed again and calculated wholly in PBEsol, with a U of 7 eV on Cu, without dispersion forces. Its volume there is the same. Its gap on the k-mesh is then 0.42 eV. That gives a mean electronic permittivity of 5.84 and a static one of 12.0, with the lowest vibration at 10 cm⁻¹. That relaxation, and any run in PBEsol with phonons or Berry phases, count in this record's times, but not in its values."]}, "run_times": {"this_property": ["r²SCAN+rVV10 finite-difference Γ-point phonons with their ground state (56 atoms, 24 k-points, spin-polarised): 18 h on 16 vCPUs (Intel Xeon).", "r²SCAN+rVV10 single point with Berry-phase polarisation, 43 runs (56 atoms, 36 k-points, spin-polarised): 1.9 to 8.2 min each on 16 vCPUs, summing to 3.4 h.", "HSE06 single point (56 atoms, 8 k-points, spin-polarised): 12 min on 16 vCPUs (Intel Xeon).", "HSE06 DFPT permittivity and Born charges with their ground state (56 atoms, 8 k-points, further k-points of its own for the field's response, spin-polarised): 48 min on 32 vCPUs (AMD EPYC).", "PBEsol+U single point, 5 runs (56 atoms, spin-polarised): from 11 s (6 k-points) to 67 s (32 k-points) on 16 vCPUs, summing to 2.2 min.", "PBEsol+U search for the lowest filling of the orbitals, 2 runs (56 atoms, 2 k-points, spin-polarised, light settings): 60 s to 1.8 min each on 4 vCPUs (Intel Xeon).", "PBEsol+U relaxation, 4 runs (56 atoms, spin-polarised): from 49 s (12 k-points, 2 steps) to 5.2 min (12 k-points, 10 steps) on 16 vCPUs (Intel Xeon), summing to 11 min.", "PBEsol+U single point with band energies, 2 runs (56 atoms, 24 k-points, spin-polarised): 55 s (bands at 21 k-points) and 4.8 min (bands at 56 k-points) on 16 vCPUs.", "PBEsol+U DFPT Γ-point phonons, permittivity and Born charges with their ground state (56 atoms, 24 k-points, 32-point k-mesh for the field's response in a reduced basis, spin-polarised): 18 h on 32 vCPUs (Intel Xeon).", "Together these used 971 vCPU-hours."]}}